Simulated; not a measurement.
{"fragment": "H2", "formula": "H2", "covered_by": "(Cp)*, 3 in the cell, or 1.7 a nm²", "abbreviations": {"Cp": "cyclopentadienyl, C5H5"}, "face": "Mo(110)", "about": "Part of a network of reactions for the thermal atomic layer deposition of Mo on itself. The slab was cut from the crystal at rev-vdW-DF2's lattice (a = 3.149 Å), and is 6.7 Å thick, with its lowest 50% of atoms held. In rev-vdW-DF2's tests of this slab with Cl, CO and an adatom, a finer k-mesh than the energies' moved an energy of adsorption by up to 0.03 eV (1.5%), a wider cell (where the site was the same) by 0.02 eV (0.8%), and more held layers by 0.02 eV (0.9%), where the percentages are of those energies' mean size. ", "method": "Plane-wave PAW DFT in our DFT code. rev-vdW-DF2 made the structures and vibrations, from starts that learned potentials proposed, and r²SCAN+rVV10, optB88-vdW and RPBE are single points on those structures. optB88-vdW is close kin to rev-vdW-DF2, so their agreement shows little. RPBE has no dispersion, so it binds large fragments too weakly, to the slab and to each other. A star marks what is adsorbed. Energies are electronic, with no zero-point energy unless they say so. PET-MAD ran with D3 dispersion. The slab is Mo100, with its lowest 50 atoms held, in a cell of 1.75 nm² by 22.5 Å, with a dipole correction. Its k-mesh is 2×2 shifted for structures and 3×3 for energies, which are extrapolated from a Gaussian smearing of 0.2 eV. Each energy had a search for lower electronic states. rev-vdW-DF2's also tested for a magnet, and the other methods have spin only where it found one. In a bond or a structure the slab's atoms are marked (s) and the layer's (l), and z is from the slab's highest atom under the layer alone. Atoms count as bonded within 1.22 times the sum of their covalent radii plus 0.1 Å, and hollows of different stacking aren't told apart. Wavenumbers are with the slab held still, so by the reduced mass the stretch of a bond to one of its atoms is too low, by up to about half where that atom is much the lighter. The layer is held still too, so the stretch of a heavy atom's bond to one of its light atoms can be several times too low. The layer's copies are spectators, and whatever the equation names is added to them. Every structure has that same count, which stay whole on the slab but are arranged anew, and its energy is taken against the layer alone, as its own search arranged it, which needn't be the lowest way. What is added can squeeze the spectators into the rest of a small cell, which can cost more than on a wide face at this coverage. Only a metal atom that is added, bare or in a complex, may bond to spectators, and not if one of its ligands is their like. Any other bond to one counts as another species, and so as another step. Whether such a layer would form, or last at a process's temperature, isn't tested here.", "the_layer_alone_in_rev-vdW-DF2": {"copies_by_their_bonds": {"C to 1 Mo; C to 2 Mo (×4)": 3}}, "known_errors": ["Against 9 binding energies of H, O and small molecules on Ru, Rh and Ir, derived from measurements, the mean absolute error was 0.33 eV (29% of the mean size) in rev-vdW-DF2, 0.49 (43%) in r²SCAN+rVV10, 0.33 (29%) in optB88-vdW and 0.29 (25%) in RPBE. In rev-vdW-DF2, all of them were too strong. RPBE's error is mostly that of NH₃ and two alkanes, which it binds too weakly or not at all. In rev-vdW-DF2, 7 differences between them of over 0.2 eV (0.61 on average) were 25% off, and 100% had the right sign. So rev-vdW-DF2 missed our pass mark (0.2 eV and 25%, with differences under 50% off and 85% right in sign). Trends between faces are barely tested. No measured case had a halogen, a precursor or a large ligand, or was on Mo or a compound.", "That check is of clean faces. Among spectators only two values were checked, water's binding among O on Ru and CO's barrier to burning among O on Rh (with 0.44 of a layer, against the measured 0.5), and the mean absolute error was 0.18 eV (20% of the mean size) in rev-vdW-DF2, 0.33 (37%) in r²SCAN+rVV10, 0.18 (21%) in optB88-vdW and 0.27 (30%) in RPBE. These are too few for a pass.", "A lower arrangement may exist. A fragment that is no step's reactant has seldom had such a start.", "Of 161 random states and tops on covered faces, a search twice as long from another seed found one lower by over 0.1 eV for 29 (18%), by 1.12 eV at most, and only a higher one for 25. It found one for 1 of the 2 that had none.", "In 14 random cases with no spin in the narrower cells, VASP's r²SCAN+rVV10 gave the saddles' heights over their two ends within 0.008 eV of this program's on average (1.0% of their mean size), and 0.04 eV at worst."], "search": "The learned potential PET-MAD relaxed 56 starts, and then 32 changes to the lowest. The starts brought the free molecule down onto the layer or into a hole in it, or took its poses from the clean face, so a lower form may lie behind a barrier. Some were set aside, as it broke up (1 start). Another learned potential relaxed the lowest again. DFT relaxed 5 of the proposed structures.", "reaction": "H2(g) → H2*", "its_energy_eV": {"covered": {"rev-vdW-DF2": -0.38, "r²SCAN+rVV10": -0.5, "optB88-vdW": -0.33, "RPBE": -0.17, "range": "0.33 eV, 96% of their mean size (0.17 eV without RPBE)", "signs": "agree"}, "clean": {"rev-vdW-DF2": -0.4, "r²SCAN+rVV10": -0.49, "optB88-vdW": -0.35, "RPBE": -0.21}}, "rise_from_the_clean_face_eV": {"rev-vdW-DF2": 0.02, "r²SCAN+rVV10": 0.0, "optB88-vdW": 0.03, "RPBE": 0.03, "range": "0.03 eV, of values near zero (0.03 eV without RPBE)", "signs": "too near zero to tell"}, "entrance": "PET-MAD pressed the molecule through the layer onto the slab and lifted it off in several ways, and DFT relaxed only the highest point of the lowest one or two, with the height of its centre held and springs that keep its bonds from stretching far, which can raise it. A point whose layer then moved by over 0.8 Å is passed over, so the easiest way in may be lower. It lay 4.5 Å from the slab, and at -0.02 eV against the free molecule in rev-vdW-DF2. So no clear barrier over the gas was seen, but the potential may hide one further in.", "in_rev-vdW-DF2": {"bonded": "H to 1 Mo (×2)", "bonded_on_the_clean_face": "H to 1 Mo (×2)", "bonds_to_the_slab_Å": {"H1–Mo(s)": [1.87], "H2–Mo(s)": [1.87]}, "own_bonds_Å": {"H1–H2": 0.91}, "bader_charge_e": -0.22, "bader_charges_e": {"H1": -0.11, "H2": -0.11}, "work_function_eV": {"the_layer_alone": 3.71, "with_it": 3.66}, "wavenumbers_cm-1": "227 251 287 826 1591 2191", "to_the_nearest_spectators_Å": ["H1–H(l) 2.81", "H2–H(l) 2.85", "H2–H(l) 5.53"], "structure_Å": "H1 0.00 0.00 1.79; H2 -0.74 0.52 1.81; Mo(s) -0.38 0.30 -0.01; H(l) 2.28 -1.46 2.53; H(l) -2.92 2.21 2.53; H(l) 2.74 4.71 2.73"}, "notes": ["Some of the clean face's values are from a cell of another width."], "doubts": ["Some of these results are doubtful; see the notes after them."], "notes_on_the_results": {"doubts": ["On PET-MAD 17 of 40 starts of H2* on the clean face broke up, so it may split as it lands. Its state is only the lowest that stayed whole."]}, "run_times": ["a search for a fragment's layers with the learned potential PET-MAD (190 atoms): 2,971 s on 16 vCPUs (AMD EPYC).", "anneals by molecular dynamics, and relaxations with a learned potential, and not DFT (130 atoms): 124 s on one shared H100.", "relaxations with a learned potential, and not DFT, 2 runs (130 to 132 atoms): 2 s each on one shared H100.", "rev-vdW-DF2 relaxation of a slab in our DFT code, 9 runs (130 to 132 atoms): 155 to 795 s each on 16 vCPUs (AMD EPYC, Intel Xeon).", "rev-vdW-DF2 single point on a slab in our DFT code, with a search for lower electronic states, 5 runs (130 to 132 atoms): 72 to 773 s each on 16 vCPUs (AMD EPYC, Intel Xeon).", "a search for a fragment's poses with the learned potential PET-MAD (102 atoms): 205 s on 16 vCPUs (AMD EPYC).", "a search for a fragment's poses among spectators with the learned potential PET-MAD (132 atoms): 446 s on 16 vCPUs (Intel Xeon).", "r²SCAN+rVV10 single point on a slab in our DFT code, with a search for lower electronic states, 4 runs (130 to 132 atoms): 260 to 666 s each on 16 vCPUs (AMD EPYC, Intel Xeon).", "optB88-vdW single point on a slab in our DFT code, with a search for lower electronic states, 4 runs (130 to 132 atoms): 120 to 193 s each on 16 vCPUs (AMD EPYC, Intel Xeon).", "RPBE single point on a slab in our DFT code, with a search for lower electronic states, 4 runs (130 to 132 atoms): 71 to 493 s each on 16 vCPUs (AMD EPYC, Intel Xeon).", "rev-vdW-DF2 force constants of an adsorbate by finite differences in our DFT code (132 atoms): 527 s on 16 vCPUs (AMD EPYC).", "rev-vdW-DF2 relaxation with a molecule's height held in our DFT code, with the learned potential PET-MAD choosing the steps, 2 runs (132 atoms): 144 s each on 16 vCPUs (AMD EPYC).", "a run of our DFT code that needed more memory (132 atoms): 1,139 s on 16 vCPUs (AMD EPYC).", "rev-vdW-DF2 single point on a slab in our DFT code, with a search for lower electronic states (132 atoms): 630 s on 32 vCPUs (Intel Xeon)."]}